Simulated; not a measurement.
{"formula": "Sc3Rh2In3", "space_group": "P-62m", "property": "electric field gradients and quadrupole couplings", "method": {"name": "r²SCAN", "program": "dft", "known_error": "In our tests on 74 crystals, 83 quadrupole couplings of various elements lay typically 10% from the measured ones, and within 25% four times in five, though small ones can be far off."}, "notes": ["The gradients are for atoms at rest. Vzz is the tensor's principal value of largest size. A coupling is the size of eQVzz/h, for the isotope's tabulated quadrupole moment Q (Stone, IAEA, INDC(NDS)-0833, 2021).", "Spin–orbit coupling is left out, which can move the gradients at and beside In. In our tests it moved some heavy elements' by next to nothing, and Bi's in Bi₂Se₃ by over half."], "caution": "Some of these results are doubtful; see the notes after them.", "structure": {"cell": {"a": 7.398, "c": 3.333}, "sites": [["Sc", "3f", 0.4221, 0, 0], ["Rh", "2d", "1/3", "2/3", 0.5], ["In", "3g", 0.7645, 0, 0.5]], "relaxed_in": "r²SCAN", "starting_structure": "a calculated one, made by putting other elements into a structure from the Materials Project or the Crystallography Open Database and relaxing it with the learned potential PET-OMat"}, "values": {"sites": {"Sc": {"Vzz_1e21_V_per_m2": 3.78, "asymmetry": 0.22, "isotope": "45Sc", "quadrupole_coupling_size_MHz": 20.1, "highest_NQR_line_MHz": 4.29}, "Rh": {"Vzz_1e21_V_per_m2": 8.08, "asymmetry": 0.0}, "In": {"Vzz_1e21_V_per_m2": -10.4, "asymmetry": 0.81, "Vzz_axis": "at right angles to c", "isotope": "115In", "quadrupole_coupling_size_MHz": 195, "highest_NQR_line_MHz": 30.7}}}, "ground_state": {"method": "r²SCAN", "program": "dft", "energy_above_hull_meV_per_atom": 22, "magnetic_order": "none"}, "notes_on_the_results": {"notes": ["By Löwdin's projections, In's p orbital along the axis of Vzz holds 0.92 electrons, and the two across it 0.73 each on average. These counts move charge from anions to cations, so they compare only between sites with like neighbours, and to about 0.03 electron. In our tests an imbalance of under 0.2 electron followed the gradient poorly.", "At Sc and Rh, a coarser mesh of k-points may change the gradient by up to a quarter, or by 0.04 × 10²¹ V/m² where it is small.", "Where the asymmetry is near 1, Vzz's sign and axis say little."]}, "run_times": {"this_property": ["r²SCAN single point with electric field gradients (8 atoms, 3,025 k-points): 18 s on 16 vCPUs (AMD EPYC).", "r²SCAN single point with electric field gradients (8 atoms, 1,539 k-points): 30 s on 4 vCPUs (AMD EPYC).", "r²SCAN single point (8 atoms, 735 k-points): 22 s on 4 vCPUs (AMD EPYC).", "Together these used 8.3 vCPU-minutes."]}}